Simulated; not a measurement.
{"formula": "Rb3Cm(PO4)2", "space_group": "P-3m1", "property": "refractive index and optical absorption", "method": {"name": "r²SCAN by independent particles, moved to HSE06's gap, without excitons, local fields, phonons or spin–orbit coupling", "program": "dft", "known_error": "We have no test on magnets, and in our tests on 54 other crystals with direct gaps over 1.2 eV, it missed the refractive index measured below the gap by 3% on average."}, "notes": ["In a magnet one shift for all transitions is crude, and those within an ion's own shell, which colour many such crystals, are missing. If p, d or f levels of Cm form a band edge, spin–orbit coupling mixes them, which can brighten a weak or forbidden transition, though not one that parity forbids, and can shrink the spread between polarisations. r²SCAN misplaces the f levels of Cm, so the transitions from or to them are unreliable.", "Spin–orbit coupling, which is left out, narrows the band gap by an estimated 0.49 eV, and may move the onsets by as much.", "The onsets share the error of HSE06's gap. We have no test on such magnets, and in our tests on four magnetic dioxides of actinides HSE06 missed the measured gap by 0.3 eV on average.", "The remaining notes are on the crystal's structure and ground state.", "Nearly all the compounds of Cm from which the hull is built are copies of like elements' compounds, so a missing competing phase is likelier than usual.", "The gap in r²SCAN is typically 20 to 30% too narrow, by our tests.", "With spin–orbit coupling a gap in r²SCAN is usually too narrow, so it needn't be nearer the real one than the gap without.", "r²SCAN can choose the wrong magnetic order, or give one to a crystal that really has none."], "caution": "The crystal's structure or ground state is in some doubt; see the notes after the results.", "values": {"refractive_index_at_long_wavelengths": 1.61, "electronic_permittivity": 2.6, "refractive_index_at_589_nm": 1.63, "refractive_index_at_589_nm_by_polarisation": {"across c": 1.63, "along c": 1.62}, "birefringence_at_long_wavelengths": 0.005, "birefringence_at_589_nm": 0.006, "abbe_number": 72, "onset_of_direct_absorption_at_1_per_μm_eV": 6.69, "onset_above_band_gap_eV": 0.69, "onset_of_direct_absorption_at_10_per_μm_eV": 7.79, "direct_absorption_at_589_nm_per_μm": 0, "efficiency_of_an_ideal_solar_cell_0.5_μm_thick_by_direct_absorption_percent": 0.0}, "structure": {"cell": {"a": 5.801, "c": 8.104}, "sites": [["Rb", "1a", 0, 0, 0], ["Rb", "2d", "1/3", "2/3", 0.2555], ["Cm", "1b", 0, 0, 0.5], ["P", "2d", "1/3", "2/3", 0.7357], ["O", "2d", "1/3", "2/3", 0.9222], ["O", "6i", 0.1883, 0.8117, 0.6681]], "relaxed_in": "r²SCAN", "starting_structure": "a guess, made by putting other elements into another crystal's structure, with its cell estimated from like compounds, by learned potentials and a fit to DFT's volumes"}, "ground_state": {"method": "r²SCAN", "program": "dft", "energy_above_hull_meV_per_atom": 0, "magnetic_order": "antiferromagnetic", "kind_of_order_is_decided_in_this_method": false}, "notes_on_the_results": {"notes": ["Every transition is moved up by 1.94 eV, which makes the least direct gap 6.17 eV, as in HSE06. The band gap in HSE06 is 6.00 eV, and without phonons nothing is absorbed between the two.", "The transition across r²SCAN's least direct gap is forbidden or nearly so: its Kane energy 2|p|²/m is under 0.01 eV. The first transition at that point whose mean Kane energy is 1 eV or more lies 2.33 eV higher.", "Direct absorption that is under 1 per μm, but can still matter in a thick piece, begins at the least direct gap of 6.17 eV.", "Some polarisation reaches 1 per μm at 6.63 eV, and at 6.90 eV all of them do, a spread of 0.27 eV. By axis, it is first reached at 6.66 eV across c and 6.90 eV along c. In between, the strongest absorption falls back to 1.6 per μm, at 6.72 eV.", "Up to 13 eV, the mean ε₂, smoothed by 0.1 eV, has peaks of 2.0 at 8.3 eV and 3.2 at 12.3 eV.", "The remaining notes are on the crystal's structure and ground state.", "The magnetic order is undecided, since the lowest states are too close to rank with confidence.", "The gap depends on the order: in r²SCAN and on the same k-points, another state, with a net moment of 7.0 μB per formula unit, has a gap that is 0.06 eV narrower."]}, "run_times": {"this_property": ["HSE06 single point with band energies (28 atoms, 18 k-points, bands at 7 k-points, spin-polarised): 11 min on 16 vCPUs (Intel Xeon).", "r²SCAN single point with independent-particle optics, 2 runs (28 atoms, 120 k-points, spin-polarised): 2.0 min (1 k-point for the optics, 77 empty bands) and 45 min (119 empty bands, k·p interpolation between the k-points) on 16 vCPUs (Intel Xeon).", "Together these used 15 vCPU-hours."]}}